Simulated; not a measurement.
{"formula": "Ca(BH4)2", "space_group": "P4_2/m", "property": "orbital make-up of the electronic states", "method": {"name": "r²SCAN, with Löwdin's projections of the states", "program": "our DFT code", "known_error": "In our tests on 61 crystals, our DFT code and VASP agreed within 0.05 eV on a centre and 1 point on a share nine times in ten, but another choice of orbitals often changes a share by 10 to 60% of itself, and typically moves a centre by 0.1 eV, or by 0.3 for an early metal's d and 0.7 for a metal's p."}, "notes": ["Our DFT code projects the states on free atoms' orbitals, made orthogonal by Löwdin's method, and our own script averages over energy, so counts and shares are approximate.", "A shell's centre is the mean energy of the middle 80% of its filled states, over all its element's atoms, and its marks are the means around their 10% and 90% points. Its count includes its share of the bonds, so a formally empty shell has one too.", "Energies are from the valence-band top, and states are counted down to −12 eV, or −17 for B 2p. A shell may have gaps between its marks, so its centre is a mean and needn't be a level. Weight in a distant band can pull a mark far out, and the centre too.", "The shares of the highest filled and the lowest empty state are means over any states that are degenerate with them. Those within 0.3 eV can differ, since a flatter band nearby can outweigh that state.", "The rest of the states lies in shells that aren't named, such as most elements' outer s, or in no orbital, as between the atoms. Most metals' empty p shells aren't projected on, so their neighbours' counts and shares take in part of that weight.", "The empty d shell of Ca is projected on for the shares, and not for the counts.", "The d shell of Ca is wide enough to take in part of the neighbours' states, so its weight in the filled states can be too high.", "The remaining notes are on the crystal's structure and ground state.", "The gap in r²SCAN is typically 20 to 30% too narrow, by our tests."], "caution": "The crystal's structure or ground state is in some doubt; see the notes after the results.", "structure": {"cell": {"a": 6.685, "c": 4.373}, "sites": [["Ca", "2c", 0, 0.5, 0], ["B", "4j", 0.2792, 0.1844, 0], ["H", "4j", 0.0981, 0.1734, 0], ["H", "4j", 0.3336, 0.0111, 0], ["H", "8k", 0.2733, 0.6599, 0.2742]], "relaxed_in": "r²SCAN", "starting_structure": "a calculated one from the Materials Project"}, "values": {"filled_shells": {"B 2p": {"electrons_per_atom": 2.9, "centre_eV": -1.33, "lower_mark_eV": -2.4, "upper_mark_eV": -0.4}, "H 1s": {"electrons_per_atom": 1.0, "centre_eV": -2.53, "lower_mark_eV": -6.8, "upper_mark_eV": -0.5}}, "shares_within_0.3_eV_of_the_valence_band_top_percent": {"B 2p": 49, "H 1s": 48, "Ca 3d": 2, "the rest": 1}, "shares_within_0.3_eV_of_the_conduction_band_bottom_percent": {"Ca 3d": 74, "B 2p": 13, "H 1s": 7, "the rest": 6}, "shares_of_the_highest_filled_state_percent": {"B 2p": 51, "H 1s": 48, "the rest": 1}, "shares_of_the_lowest_empty_state_percent": {"Ca 3d": 76, "B 2p": 9, "H 1s": 8, "the rest": 7}}, "ground_state": {"method": "r²SCAN", "program": "our DFT code", "energy_above_hull_meV_per_atom": 9, "magnetic_order": "none"}, "notes_on_the_results": {"notes": ["The remaining notes are on the crystal's structure and ground state.", "The crystal's relaxation began in space group P-4 with 22 atoms in the primitive cell, and ended within 0.03 Å of the higher symmetry of space group P4_2/m.", "The crystal lies 9 meV per atom above another structure of this formula, one from the Materials Project in space group Fddd."]}, "run_times": {"this_property": ["Our DFT code, r²SCAN single point with density of states, 2 runs (22 atoms, 96 k-points, 1,053-point k-mesh for the density of states): 16 to 19 s each on 16 vCPUs (AMD EPYC).", "Of these, the runs added for the analysis of the shells (methods run: r²SCAN) used 4.3 vCPU-minutes.", "Of these, the runs added for the analysis of the band edges (methods run: r²SCAN) used 5.1 vCPU-minutes.", "A calculation may also rest on runs that weren't added for it."]}}